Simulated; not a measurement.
{"formula": "OsSb2", "space_group": "Pnnm", "property": "relaxed structure and ground state", "method": {"name": "PBE+D3", "program": "dft", "in_general": "The crystal is relaxed with density functional theory in a plane-wave PAW code, using PBE+D3, with spin. That is PBE, a GGA functional, with the D3(BJ) correction for dispersion forces. DFT starts from a learned potential's guess (PET-MAD or PET-OMat) where that lies near the starting structure, and from the starting structure too where the guess goes far. A few collinear magnetic orders are tried wherever a moment survives, and the relaxation keeps the starting symmetry unless such an order lowers it. All this is at 0 K, for perfectly ordered crystals, without zero-point energy, spin–orbit coupling or a Hubbard U."}, "structure": {"cell": {"a": 5.964, "b": 6.704, "c": 3.206}, "sites": [["Os", "2a", 0, 0, 0], ["Sb", "4g", 0.1801, 0.3579, 0]], "relaxed_in": "PBE+D3", "starting_structure": "a measured one from the Crystallography Open Database", "before_relaxation": {"space_group": "Pnnm", "cell": {"a": 5.938, "b": 6.696, "c": 3.204}, "sites": [["Os", "2a", 0, 0, 0], ["Sb", "4g", 0.1804, 0.3589, 0]]}}, "values": {"volume_Å3_per_atom": 21.36, "density_g_per_cm3": 11.24, "formation_energy_eV_per_atom": -0.038, "band_gap_eV": 0.36, "least_direct_gap_eV": 0.8, "magnetic_order": "none"}, "measured": ["Measured at 298 K: a = 5.938 Å, b = 6.696 Å and c = 3.204 Å (Bugaris et al., Inorganic Chemistry, 2014; COD 4340967). The relaxed volume is 0.6% larger. In the measured cell, the relaxed fractional coordinates put every atom within 0.01 Å of its measured place."], "notes_on_the_results": {"notes": ["Relaxed OsSb₂: space group Pnnm, 6 atoms in the primitive cell, 21.36 Å³ per atom, 11.24 g/cm³", "Neighbours: Os has 6 Sb (2 at 2.63 and 4 at 2.67 Å) and 2 Os at 3.21 Å. Sb has 3 Os (1 at 2.63 and 2 at 2.67 Å) and 3 Sb (1 at 2.87 and 2 at 3.21 Å).", "Formation energy: −0.038 eV per atom, from hcp Os (space group P6_3/mmc) and rhombohedral Sb (space group R-3m).", "Magnetism: no moments survive from a start with parallel spins.", "Band gap (PBE+D3): 0.36 eV, indirect, from the zone-boundary point k = (0.5, 0.5, 0.5) to a point near k = (0, 0, 0.25). The least direct gap is 0.80 eV, at a point near k = (0, 0.23, 0.26). Here k is in the reciprocal axes of the conventional cell."]}, "run_times": {"this_calculation": ["PBE+D3 single point, 3 runs (6 atoms): from 7 s (72 k-points, spin-polarised) to 11 s (384 k-points) on 4 vCPUs (Intel Xeon), summing to 28 s.", "PBE+D3 relaxation (6 atoms, 144 k-points, 7 steps): 14 s on 4 vCPUs (Intel Xeon).", "PBE+D3 single point with band energies, 3 runs (6 atoms, 168 k-points): from 5 s (bands at 10 k-points) to 11 s (bands at 167 k-points) on 4 vCPUs (Intel Xeon), summing to 23 s.", "s-dftd3, D3 dispersion energies at several volumes (6 atoms): 1 s on 4 vCPUs (AMD EPYC).", "Together these used 4.4 vCPU-minutes."]}}